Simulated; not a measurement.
{"material": "amorphous Al₀.₆Nb₀.₄O₁.₉ on 4H-SiC", "family": "amorphous insulators on GaN and silicon carbide", "design": {"channel": "4H-SiC", "host": "Al", "guest": "Nb", "share": 0.4, "nitrogen": 0}, "what": "one periodic stack of amorphous Al₀.₆Nb₀.₄O₁.₉ and 4H-SiC(0001), with two interfaces", "formula": "Al22Nb14C120H24O80Si120", "method": "Quenched from the melt with the learned potential PET-MAD, and partly relaxed in r²SCAN with the channel's inner planes held. The barriers use this stack's line-up, HSE06 edges for the channel, and dielectric-dependent PBE0 edges for the vibrating glass. The channel is two mirrored halves, whose backs are capped with hydrogen and face each other across a gap.", "check_against_measurements": {"summary": "Barriers for holes were compared with 18 photoemission values from three groups, mostly of simple oxides on GaN. A change of insulator within one group's values was 0.63 eV off, against 1.03 eV for predicting no change, but among the metal oxides alone it was hardly better than predicting no change. Barriers for electrons failed the same check (1.6 eV off, no better than no change), and oxynitrides, the interface's own dipole and the other properties are unchecked.", "properties": {"barrier for holes": {"bar": "missed, with an error in a change of 0.63 eV, where 0.5 was allowed and predicting no change gives 1.03", "least_change_taken_as_resolved": "0.65 eV"}}, "failed": {"barrier for electrons": "an error in a change of 1.63 eV, against a bar of 0.50 and 1.60 for predicting no change"}}, "known_limit": "Against 12 measured cases on GaN and SiC, ten of this method's conduction edges were within about 0.8 eV, as often high as low. MgO's was about 3 eV too low, and that of an oxide of Al and Ti 1.5 eV too high. So a change in the barrier for electrons between insulators was no better than predicting none.", "caveats": ["By our own rule, a cell is partly crystallised if its cations' strongest Bragg peak is over half a perfect crystal's. Glassy ones have 0.15 to 0.4 of it, and some lie between.", "The hybrid's gaps of these glasses can miss those of real films by about 2 eV either way. Silica's is 9.9 eV against a measured 8.9 (Afanas'ev and Stesmans, 2000), and MgO's barriers on GaN are 2.3 eV for holes and 0.1 for electrons, against a measured 1.2 and 2.8 (Supardan and colleagues, 2019)."], "against_photoemission": "This very pair wasn't compared. In the check's Al₂O₃ on 4H-SiC, the insulator's conduction edge over the channel's valence edge is 0.82 eV below one group's measured value, and the barrier for holes is 0.71 eV above one group's measured value. This design may miss by another amount.", "quench_ps": 13.8, "partly_crystallised": false, "strongest_bragg_peak_of_the_cations": 0.233, "barriers_ev": {"electrons": -0.321, "holes": 3.469}, "r2scan_gap_at_one_k_point_ev": 1.119, "largest_force_left_ev_angstrom": 0.646, "structure_from_learned_potential": {"lattice_angstrom": [[9.228, 5.328, 0.0], [-9.228, 5.328, 0.0], [0.0, 0.0, 45.044]], "sites_fractional": [["Si", 0.9976, 0.5007, 0.6075], ["Si", 0.1605, 0.8343, 0.6105], ["Si", 0.9981, 0.0009, 0.6079], ["Si", 0.1669, 0.3354, 0.6071], ["Si", 0.3328, 0.6714, 0.6097], ["Si", 0.335, 0.169, 0.6098], ["Si", 0.5011, 0.4954, 0.6116], ["Si", 0.6661, 0.8369, 0.6096], ["Si", 0.5004, 0.0012, 0.6091], ["Si", 0.6664, 0.3349, 0.6071], ["Si", 0.833, 0.6682, 0.6082], ["Si", 0.8355, 0.1699, 0.6074], ["C", 0.1643, 0.6685, 0.5953], ["C", 0.3312, 0.9992, 0.596], ["C", 0.1666, 0.1674, 0.5949], ["C", 0.336, 0.5028, 0.596], ["C", 0.4996, 0.8344, 0.5944], ["C", 0.4998, 0.3331, 0.5939], ["C", 0.6651, 0.6674, 0.5964], ["C", 0.8332, 0.0021, 0.5941], ["C", 0.6677, 0.1685, 0.5941], ["C", 0.8332, 0.5026, 0.5938], ["C", 0.9973, 0.8343, 0.594], ["C", 0.0003, 0.3359, 0.5936], ["Si", 0.1665, 0.6675, 0.5531], ["Si", 0.3328, 0.9996, 0.5535], ["Si", 0.1668, 0.1666, 0.5528], ["Si", 0.3346, 0.5009, 0.5535], ["Si", 0.4998, 0.8333, 0.553], ["Si", 0.4996, 0.3333, 0.5527], ["Si", 0.6659, 0.6665, 0.5535], ["Si", 0.833, 0.0001, 0.5525], ["Si", 0.6664, 0.1666, 0.5525], ["Si", 0.8334, 0.5007, 0.5522], ["Si", 0.9995, 0.8334, 0.5526], ["Si", 0.9999, 0.3338, 0.5521], ["C", 0.1667, 0.5, 0.5386], ["C", 0.3333, 0.8333, 0.5386], ["C", 0.1667, 1.0, 0.5386], ["C", 0.3333, 0.3333, 0.5386], ["C", 0.5, 0.6667, 0.5386], ["C", 0.5, 0.1667, 0.5386], ["C", 0.6667, 0.5, 0.5386], ["C", 0.8333, 0.8333, 0.5386], ["C", 0.6667, 1.0, 0.5386], ["C", 0.8333, 0.3333, 0.5386], ["C", 0.0, 0.6667, 0.5386], ["C", 0.0, 0.1667, 0.5386], ["Si", 0.1667, 0.5, 0.4966], ["Si", 0.3333, 0.8333, 0.4966], ["Si", 0.1667, 1.0, 0.4966], ["Si", 0.3333, 0.3333, 0.4966], ["Si", 0.5, 0.6667, 0.4966], ["Si", 0.5, 0.1667, 0.4966], ["Si", 0.6667, 0.5, 0.4966], ["Si", 0.8333, 0.8333, 0.4966], ["Si", 0.6667, 1.0, 0.4966], ["Si", 0.8333, 0.3333, 0.4966], ["Si", 0.0, 0.6667, 0.4966], ["Si", 0.0, 0.1667, 0.4966], ["C", 0.1667, 0.6667, 0.4826], ["C", 0.3333, 0.0, 0.4826], ["C", 0.1667, 0.1667, 0.4826], ["C", 0.3333, 0.5, 0.4826], ["C", 0.5, 0.8333, 0.4826], ["C", 0.5, 0.3333, 0.4826], ["C", 0.6667, 0.6667, 0.4826], ["C", 0.8333, 0.0, 0.4826], ["C", 0.6667, 0.1667, 0.4826], ["C", 0.8333, 0.5, 0.4826], ["C", 0.0, 0.8333, 0.4826], ["C", 0.0, 0.3333, 0.4826], ["Si", 0.1667, 0.6667, 0.4407], ["Si", 0.3333, 0.0, 0.4407], ["Si", 0.1667, 0.1667, 0.4407], ["Si", 0.3333, 0.5, 0.4407], ["Si", 0.5, 0.8333, 0.4407], ["Si", 0.5, 0.3333, 0.4407], ["Si", 0.6667, 0.6667, 0.4407], ["Si", 0.8333, 0.0, 0.4407], ["Si", 0.6667, 0.1667, 0.4407], ["Si", 0.8333, 0.5, 0.4407], ["Si", 0.0, 0.8333, 0.4407], ["Si", 0.0, 0.3333, 0.4407], ["C", 1.0, 0.5, 0.4268], ["C", 0.1667, 0.8333, 0.4268], ["C", 0.0, 0.0, 0.4268], ["C", 0.1667, 0.3333, 0.4268], ["C", 0.3333, 0.6667, 0.4268], ["C", 0.3333, 0.1667, 0.4268], ["C", 0.5, 0.5, 0.4268], ["C", 0.6667, 0.8333, 0.4268], ["C", 0.5, 1.0, 0.4268], ["C", 0.6667, 0.3333, 0.4268], ["C", 0.8333, 0.6667, 0.4268], ["C", 0.8333, 0.1667, 0.4268], ["Si", 1.0, 0.5, 0.3848], ["Si", 0.1667, 0.8333, 0.3848], ["Si", 0.0, 0.0, 0.3848], ["Si", 0.1667, 0.3333, 0.3848], ["Si", 0.3333, 0.6667, 0.3848], ["Si", 0.3333, 0.1667, 0.3848], ["Si", 0.5, 0.5, 0.3848], ["Si", 0.6667, 0.8333, 0.3848], ["Si", 0.5, 1.0, 0.3848], ["Si", 0.6667, 0.3333, 0.3848], ["Si", 0.8333, 0.6667, 0.3848], ["Si", 0.8333, 0.1667, 0.3848], ["C", 0.1667, 0.6667, 0.3708], ["C", 0.3333, 0.0, 0.3708], ["C", 0.1667, 0.1667, 0.3708], ["C", 0.3333, 0.5, 0.3708], ["C", 0.5, 0.8333, 0.3708], ["C", 0.5, 0.3333, 0.3708], ["C", 0.6667, 0.6667, 0.3708], ["C", 0.8333, 0.0, 0.3708], ["C", 0.6667, 0.1667, 0.3708], ["C", 0.8333, 0.5, 0.3708], ["C", 0.0, 0.8333, 0.3708], ["C", 0.0, 0.3333, 0.3708], ["H", 0.1667, 0.6667, 0.347], ["H", 0.3333, 0.0, 0.347], ["H", 0.1667, 0.1667, 0.347], ["H", 0.3333, 0.5, 0.347], ["H", 0.5, 0.8333, 0.347], ["H", 0.5, 0.3333, 0.347], ["H", 0.6667, 0.6667, 0.347], ["H", 0.8333, 0.0, 0.347], ["H", 0.6667, 0.1667, 0.347], ["H", 0.8333, 0.5, 0.347], ["H", 0.0, 0.8333, 0.347], ["H", 0.0, 0.3333, 0.347], ["Si", 0.0061, 0.5069, 0.9987], ["Si", 0.1721, 0.8381, 0.0027], ["Si", 0.0075, 0.0045, 0.0015], ["Si", 0.1685, 0.3343, 0.9986], ["Si", 0.3338, 0.6715, 0.0001], ["Si", 0.3401, 0.1717, 0.9985], ["Si", 0.5044, 0.5045, 0.9993], ["Si", 0.6661, 0.8347, 0.9993], ["Si", 0.5042, 0.0071, 0.0005], ["Si", 0.6694, 0.3348, 0.9984], ["Si", 0.8351, 0.6738, 0.9997], ["Si", 0.839, 0.1687, 0.9978], ["C", 0.1692, 0.6695, 0.0148], ["C", 0.3376, 0.0053, 0.0146], ["C", 0.1724, 0.1708, 0.0139], ["C", 0.3345, 0.5033, 0.0125], ["C", 0.5017, 0.8364, 0.0139], ["C", 0.504, 0.3374, 0.0136], ["C", 0.6688, 0.6712, 0.014], ["C", 0.8359, 0.0005, 0.013], ["C", 0.6732, 0.1703, 0.0134], ["C", 0.8368, 0.5047, 0.012], ["C", 0.0037, 0.8369, 0.015], ["C", 0.0025, 0.3377, 0.0128], ["Si", 0.167, 0.6665, 0.0563], ["Si", 0.3343, 0.0015, 0.0561], ["Si", 0.1681, 0.1677, 0.0557], ["Si", 0.3332, 0.5003, 0.0552], ["Si", 0.5004, 0.8337, 0.0558], ["Si", 0.5006, 0.3339, 0.0553], ["Si", 0.667, 0.6675, 0.0557], ["Si", 0.8333, 1.0, 0.0555], ["Si", 0.6683, 0.1675, 0.0553], ["Si", 0.8337, 0.5004, 0.0549], ["Si", 0.0003, 0.8339, 0.0564], ["Si", 0.0, 0.3341, 0.055], ["C", 0.1667, 0.5, 0.0698], ["C", 0.3333, 0.8333, 0.0698], ["C", 0.1667, 1.0, 0.0698], ["C", 0.3333, 0.3333, 0.0698], ["C", 0.5, 0.6667, 0.0698], ["C", 0.5, 0.1667, 0.0698], ["C", 0.6667, 0.5, 0.0698], ["C", 0.8333, 0.8333, 0.0698], ["C", 0.6667, 1.0, 0.0698], ["C", 0.8333, 0.3333, 0.0698], ["C", 0.0, 0.6667, 0.0698], ["C", 0.0, 0.1667, 0.0698], ["Si", 0.1667, 0.5, 0.1118], ["Si", 0.3333, 0.8333, 0.1118], ["Si", 0.1667, 1.0, 0.1118], ["Si", 0.3333, 0.3333, 0.1118], ["Si", 0.5, 0.6667, 0.1118], ["Si", 0.5, 0.1667, 0.1118], ["Si", 0.6667, 0.5, 0.1118], ["Si", 0.8333, 0.8333, 0.1118], ["Si", 0.6667, 1.0, 0.1118], ["Si", 0.8333, 0.3333, 0.1118], ["Si", 0.0, 0.6667, 0.1118], ["Si", 0.0, 0.1667, 0.1118], ["C", 0.1667, 0.6667, 0.1258], ["C", 0.3333, 0.0, 0.1258], ["C", 0.1667, 0.1667, 0.1258], ["C", 0.3333, 0.5, 0.1258], ["C", 0.5, 0.8333, 0.1258], ["C", 0.5, 0.3333, 0.1258], ["C", 0.6667, 0.6667, 0.1258], ["C", 0.8333, 0.0, 0.1258], ["C", 0.6667, 0.1667, 0.1258], ["C", 0.8333, 0.5, 0.1258], ["C", 0.0, 0.8333, 0.1258], ["C", 0.0, 0.3333, 0.1258], ["Si", 0.1667, 0.6667, 0.1677], ["Si", 0.3333, 0.0, 0.1677], ["Si", 0.1667, 0.1667, 0.1677], ["Si", 0.3333, 0.5, 0.1677], ["Si", 0.5, 0.8333, 0.1677], ["Si", 0.5, 0.3333, 0.1677], ["Si", 0.6667, 0.6667, 0.1677], ["Si", 0.8333, 0.0, 0.1677], ["Si", 0.6667, 0.1667, 0.1677], ["Si", 0.8333, 0.5, 0.1677], ["Si", 0.0, 0.8333, 0.1677], ["Si", 0.0, 0.3333, 0.1677], ["C", 1.0, 0.5, 0.1815], ["C", 0.1667, 0.8333, 0.1815], ["C", 0.0, 0.0, 0.1815], ["C", 0.1667, 0.3333, 0.1815], ["C", 0.3333, 0.6667, 0.1815], ["C", 0.3333, 0.1667, 0.1815], ["C", 0.5, 0.5, 0.1815], ["C", 0.6667, 0.8333, 0.1815], ["C", 0.5, 1.0, 0.1815], ["C", 0.6667, 0.3333, 0.1815], ["C", 0.8333, 0.6667, 0.1815], ["C", 0.8333, 0.1667, 0.1815], ["Si", 1.0, 0.5, 0.2236], ["Si", 0.1667, 0.8333, 0.2236], ["Si", 0.0, 0.0, 0.2236], ["Si", 0.1667, 0.3333, 0.2236], ["Si", 0.3333, 0.6667, 0.2236], ["Si", 0.3333, 0.1667, 0.2236], ["Si", 0.5, 0.5, 0.2236], ["Si", 0.6667, 0.8333, 0.2236], ["Si", 0.5, 1.0, 0.2236], ["Si", 0.6667, 0.3333, 0.2236], ["Si", 0.8333, 0.6667, 0.2236], ["Si", 0.8333, 0.1667, 0.2236], ["C", 0.1667, 0.6667, 0.2376], ["C", 0.3333, 0.0, 0.2376], ["C", 0.1667, 0.1667, 0.2376], ["C", 0.3333, 0.5, 0.2376], ["C", 0.5, 0.8333, 0.2376], ["C", 0.5, 0.3333, 0.2376], ["C", 0.6667, 0.6667, 0.2376], ["C", 0.8333, 0.0, 0.2376], ["C", 0.6667, 0.1667, 0.2376], ["C", 0.8333, 0.5, 0.2376], ["C", 0.0, 0.8333, 0.2376], ["C", 0.0, 0.3333, 0.2376], ["H", 0.1667, 0.6667, 0.2613], ["H", 0.3333, 0.0, 0.2613], ["H", 0.1667, 0.1667, 0.2613], ["H", 0.3333, 0.5, 0.2613], ["H", 0.5, 0.8333, 0.2613], ["H", 0.5, 0.3333, 0.2613], ["H", 0.6667, 0.6667, 0.2613], ["H", 0.8333, 0.0, 0.2613], ["H", 0.6667, 0.1667, 0.2613], ["H", 0.8333, 0.5, 0.2613], ["H", 0.0, 0.8333, 0.2613], ["H", 0.0, 0.3333, 0.2613], ["O", 0.829, 0.1459, 0.8688], ["Nb", 0.6539, 0.2151, 0.7126], ["Nb", 0.7015, 0.1189, 0.8391], ["O", 0.9333, 0.7779, 0.8705], ["Nb", 0.9946, 0.8633, 0.674], ["O", 0.524, 0.0099, 0.6446], ["O", 0.8779, 0.1246, 0.8103], ["O", 0.614, 0.0397, 0.7948], ["O", 0.2659, 0.0377, 0.8557], ["O", 0.9609, 0.6642, 0.6957], ["O", 0.1462, 0.3363, 0.6433], ["Al", 0.0316, 0.1107, 0.8183], ["O", 0.6611, 0.3201, 0.9629], ["O", 0.5293, 0.3197, 0.8089], ["Nb", 0.1879, 0.5562, 0.7712], ["Al", 0.4802, 0.8541, 0.9459], ["Al", 0.3559, 0.1814, 0.8262], ["O", 0.6762, 0.351, 0.6434], ["O", 0.1393, 0.5291, 0.8117], ["Nb", 0.7122, 0.4148, 0.8242], ["O", 0.4845, 0.0334, 0.7382], ["O", 0.6412, 0.833, 0.962], ["O", 0.1223, 0.1114, 0.7578], ["O", 0.7669, 0.5984, 0.8055], ["O", 0.3483, 0.7568, 0.7777], ["Al", 0.301, 0.6911, 0.6824], ["O", 0.9776, 0.4819, 0.6445], ["O", 0.3312, 0.6971, 0.9631], ["O", 0.1274, 0.5519, 0.8982], ["O", 0.7042, 0.7712, 0.8439], ["O", 0.0779, 0.2536, 0.9077], ["Nb", 0.0869, 0.8922, 0.8463], ["O", 0.2604, 0.804, 0.7037], ["Al", 0.8083, 0.1903, 0.7786], ["O", 0.3402, 0.8369, 0.9164], ["O", 0.4001, 0.3115, 0.8575], ["O", 0.5164, 0.5208, 0.9642], ["O", 0.0435, 0.7542, 0.9189], ["O", 0.1315, 0.8331, 0.6459], ["O", 0.7866, 0.3006, 0.8078], ["Al", 0.7194, 0.8645, 0.9253], ["O", 0.6755, 0.497, 0.8628], ["Nb", 0.4408, 0.5341, 0.7198], ["Al", 0.9569, 0.1082, 0.8849], ["Al", 0.523, 0.531, 0.9264], ["O", 0.029, 0.2121, 0.6998], ["O", 0.6804, 0.0721, 0.6964], ["O", 0.5018, 0.0069, 0.9643], ["Nb", 0.028, 0.3486, 0.6723], ["O", 0.2102, 0.4412, 0.8589], ["O", 0.8473, 0.7064, 0.964], ["O", 0.507, 0.4738, 0.6469], ["Nb", 0.1557, 0.6821, 0.933], ["O", 0.3258, 0.6841, 0.6451], ["O", 0.6268, 0.5996, 0.7332], ["Al", 0.0102, 0.8407, 0.9496], ["O", 0.6756, 0.8618, 0.6453], ["O", 0.8404, 0.075, 0.7505], ["O", 0.378, 0.3695, 0.6985], ["O", 0.5332, 0.3788, 0.9158], ["Al", 0.7882, 0.7677, 0.7379], ["O", 0.1552, 0.3127, 0.963], ["Al", 0.6768, 0.0139, 0.66], ["Nb", 0.4262, 0.9605, 0.7767], ["O", 0.6578, 0.4075, 0.6961], ["O", 0.4555, 0.1608, 0.6964], ["O", 0.0832, 0.6103, 0.7491], ["O", 0.503, 0.143, 0.9044], ["O", 0.1465, 0.9618, 0.7004], ["O", 0.4511, 0.5498, 0.8138], ["O", 0.842, 0.6628, 0.6457], ["Nb", 0.8218, 0.498, 0.6719], ["O", 0.839, 0.1701, 0.6445], ["O", 0.1595, 0.7561, 0.8448], ["O", 0.9141, 0.481, 0.8502], ["O", 0.7354, 0.2577, 0.7495], ["O", 0.7141, 0.7971, 0.7736], ["O", 0.8575, 0.3532, 0.6922], ["Al", 0.2085, 0.434, 0.8993], ["O", 0.2261, 0.9128, 0.7508], ["O", 0.1609, 0.8348, 0.9661], ["O", 0.0361, 0.5388, 0.962], ["O", 0.6324, 0.2466, 0.854], ["Al", 0.7441, 0.6799, 0.8736], ["O", 0.849, 0.8439, 0.7015], ["Nb", 0.6486, 0.6838, 0.8072], ["O", 0.379, 0.5354, 0.9112], ["Al", 0.488, 0.9756, 0.8944], ["O", 0.0215, 0.0057, 0.9638], ["O", 0.896, 0.9954, 0.9164], ["O", 0.16, 0.5103, 0.6916], ["Al", 0.0944, 0.9412, 0.7686], ["O", 0.8581, 0.1568, 0.9621], ["Al", 0.3267, 0.4044, 0.8372], ["Nb", 0.025, 0.197, 0.7413], ["O", 0.5354, 0.9699, 0.8563], ["O", 0.6793, 0.6949, 0.9091], ["Al", 0.01, 0.1625, 0.9445], ["O", 0.9913, 0.9889, 0.6446], ["O", 0.0196, 0.0513, 0.8553], ["O", 0.3538, 0.1706, 0.9626], ["O", 0.0181, 0.3369, 0.7664], ["Al", 0.5394, 0.3111, 0.8807], ["Al", 0.088, 0.7513, 0.7266], ["Al", 0.4634, 0.3134, 0.6704], ["O", 0.0414, 0.9433, 0.8067], ["Al", 0.5087, 0.2298, 0.9402], ["O", 0.4473, 0.6872, 0.7004], ["Al", 0.3254, 0.9915, 0.7124], ["Nb", 0.103, 0.5609, 0.8521], ["O", 0.3431, 0.042, 0.8007], ["O", 0.3429, 0.1814, 0.6452], ["O", 0.2216, 0.2411, 0.8154], ["O", 0.2959, 0.4824, 0.7506], ["O", 0.9568, 0.7888, 0.7499], ["O", 0.5984, 0.92, 0.9136]]}, "structure_after_r2scan": {"lattice_angstrom": [[9.228, 5.328, 0.0], [-9.228, 5.328, 0.0], [0.0, 0.0, 45.044]], "sites_fractional": [["Si", 0.9964, 0.4975, 0.6074], ["Si", 0.1595, 0.8316, 0.6104], ["Si", 0.9968, 0.9977, 0.6084], ["Si", 0.1654, 0.3324, 0.6069], ["Si", 0.3311, 0.6677, 0.6093], ["Si", 0.3352, 0.1665, 0.6099], ["Si", 0.4996, 0.494, 0.611], ["Si", 0.6645, 0.8334, 0.6094], ["Si", 0.4988, 0.9985, 0.6089], ["Si", 0.6654, 0.3323, 0.6059], ["Si", 0.8315, 0.6657, 0.6081], ["Si", 0.8335, 0.1667, 0.607], ["C", 0.163, 0.6662, 0.5955], ["C", 0.3299, 0.9968, 0.5961], ["C", 0.1659, 0.1646, 0.5955], ["C", 0.3343, 0.5, 0.5959], ["C", 0.4981, 0.8316, 0.5945], ["C", 0.4985, 0.3313, 0.5938], ["C", 0.6641, 0.6651, 0.5963], ["C", 0.8325, 0.9994, 0.5944], ["C", 0.6663, 0.1657, 0.5939], ["C", 0.8329, 0.5008, 0.5936], ["C", 0.9966, 0.8323, 0.5944], ["C", 0.9989, 0.3331, 0.5937], ["Si", 0.166, 0.667, 0.553], ["Si", 0.3325, 0.999, 0.5534], ["Si", 0.1666, 0.1659, 0.5529], ["Si", 0.3343, 0.5003, 0.5532], ["Si", 0.4995, 0.8328, 0.5529], ["Si", 0.4992, 0.3328, 0.5525], ["Si", 0.6658, 0.6662, 0.5533], ["Si", 0.8331, 0.9996, 0.5525], ["Si", 0.6662, 0.166, 0.5522], ["Si", 0.8336, 0.5007, 0.552], ["Si", 0.9994, 0.833, 0.5526], ["Si", 0.9996, 0.3333, 0.552], ["C", 0.1667, 0.5, 0.5386], ["C", 0.3333, 0.8333, 0.5386], ["C", 0.1667, 1.0, 0.5386], ["C", 0.3333, 0.3333, 0.5386], ["C", 0.5, 0.6667, 0.5386], ["C", 0.5, 0.1667, 0.5386], ["C", 0.6667, 0.5, 0.5386], ["C", 0.8333, 0.8333, 0.5386], ["C", 0.6667, 1.0, 0.5386], ["C", 0.8333, 0.3333, 0.5386], ["C", 0.0, 0.6667, 0.5386], ["C", 0.0, 0.1667, 0.5386], ["Si", 0.1667, 0.5, 0.4966], ["Si", 0.3333, 0.8333, 0.4966], ["Si", 0.1667, 1.0, 0.4966], ["Si", 0.3333, 0.3333, 0.4966], ["Si", 0.5, 0.6667, 0.4966], ["Si", 0.5, 0.1667, 0.4966], ["Si", 0.6667, 0.5, 0.4966], ["Si", 0.8333, 0.8333, 0.4966], ["Si", 0.6667, 1.0, 0.4966], ["Si", 0.8333, 0.3333, 0.4966], ["Si", 0.0, 0.6667, 0.4966], ["Si", 0.0, 0.1667, 0.4966], ["C", 0.1667, 0.6667, 0.4826], ["C", 0.3333, 0.0, 0.4826], ["C", 0.1667, 0.1667, 0.4826], ["C", 0.3333, 0.5, 0.4826], ["C", 0.5, 0.8333, 0.4826], ["C", 0.5, 0.3333, 0.4826], ["C", 0.6667, 0.6667, 0.4826], ["C", 0.8333, 0.0, 0.4826], ["C", 0.6667, 0.1667, 0.4826], ["C", 0.8333, 0.5, 0.4826], ["C", 0.0, 0.8333, 0.4826], ["C", 0.0, 0.3333, 0.4826], ["Si", 0.1667, 0.6667, 0.4407], ["Si", 0.3333, 0.0, 0.4407], ["Si", 0.1667, 0.1667, 0.4407], ["Si", 0.3333, 0.5, 0.4407], ["Si", 0.5, 0.8333, 0.4407], ["Si", 0.5, 0.3333, 0.4407], ["Si", 0.6667, 0.6667, 0.4407], ["Si", 0.8333, 0.0, 0.4407], ["Si", 0.6667, 0.1667, 0.4407], ["Si", 0.8333, 0.5, 0.4407], ["Si", 0.0, 0.8333, 0.4407], ["Si", 0.0, 0.3333, 0.4407], ["C", 1.0, 0.5, 0.4268], ["C", 0.1667, 0.8333, 0.4268], ["C", 0.0, 0.0, 0.4268], ["C", 0.1667, 0.3333, 0.4268], ["C", 0.3333, 0.6667, 0.4268], ["C", 0.3333, 0.1667, 0.4268], ["C", 0.5, 0.5, 0.4268], ["C", 0.6667, 0.8333, 0.4268], ["C", 0.5, 1.0, 0.4268], ["C", 0.6667, 0.3333, 0.4268], ["C", 0.8333, 0.6667, 0.4268], ["C", 0.8333, 0.1667, 0.4268], ["Si", 1.0, 0.5, 0.3848], ["Si", 0.1667, 0.8333, 0.3848], ["Si", 0.0, 0.0, 0.3848], ["Si", 0.1667, 0.3333, 0.3848], ["Si", 0.3333, 0.6667, 0.3848], ["Si", 0.3333, 0.1667, 0.3848], ["Si", 0.5, 0.5, 0.3848], ["Si", 0.6667, 0.8333, 0.3848], ["Si", 0.5, 1.0, 0.3848], ["Si", 0.6667, 0.3333, 0.3848], ["Si", 0.8333, 0.6667, 0.3848], ["Si", 0.8333, 0.1667, 0.3848], ["C", 0.1667, 0.6667, 0.3708], ["C", 0.3333, 0.0, 0.3708], ["C", 0.1667, 0.1667, 0.3708], ["C", 0.3333, 0.5, 0.3708], ["C", 0.5, 0.8333, 0.3708], ["C", 0.5, 0.3333, 0.3708], ["C", 0.6667, 0.6667, 0.3708], ["C", 0.8333, 0.0, 0.3708], ["C", 0.6667, 0.1667, 0.3708], ["C", 0.8333, 0.5, 0.3708], ["C", 0.0, 0.8333, 0.3708], ["C", 0.0, 0.3333, 0.3708], ["H", 0.1667, 0.6667, 0.347], ["H", 0.3333, 0.0, 0.347], ["H", 0.1667, 0.1667, 0.347], ["H", 0.3333, 0.5, 0.347], ["H", 0.5, 0.8333, 0.347], ["H", 0.5, 0.3333, 0.347], ["H", 0.6667, 0.6667, 0.347], ["H", 0.8333, 0.0, 0.347], ["H", 0.6667, 0.1667, 0.347], ["H", 0.8333, 0.5, 0.347], ["H", 0.0, 0.8333, 0.347], ["H", 0.0, 0.3333, 0.347], ["Si", 0.003, 0.5033, 0.999], ["Si", 0.1666, 0.8345, 0.0011], ["Si", 0.0055, 0.0022, 0.0017], ["Si", 0.1693, 0.3358, 0.9998], ["Si", 0.3308, 0.668, 0.0009], ["Si", 0.3372, 0.1672, 0.9988], ["Si", 0.5018, 0.5002, 0.9993], ["Si", 0.664, 0.8301, 0.0007], ["Si", 0.5017, 0.0034, 0.0005], ["Si", 0.6665, 0.3309, 0.9982], ["Si", 0.833, 0.6734, 0.9987], ["Si", 0.8362, 0.1656, 0.9988], ["C", 0.1661, 0.6677, 0.0144], ["C", 0.3341, 0.0002, 0.014], ["C", 0.1708, 0.1695, 0.0139], ["C", 0.3347, 0.5024, 0.0132], ["C", 0.4998, 0.8345, 0.014], ["C", 0.5017, 0.334, 0.0136], ["C", 0.6665, 0.6667, 0.014], ["C", 0.8339, 0.9978, 0.0134], ["C", 0.6704, 0.1671, 0.0135], ["C", 0.8341, 0.503, 0.0111], ["C", 0.0011, 0.8347, 0.0146], ["C", 0.0007, 0.3355, 0.0132], ["Si", 0.1663, 0.6666, 0.0562], ["Si", 0.3334, 0.0002, 0.0559], ["Si", 0.168, 0.1674, 0.0558], ["Si", 0.3334, 0.5001, 0.0556], ["Si", 0.4999, 0.8335, 0.056], ["Si", 0.5002, 0.3333, 0.0553], ["Si", 0.6668, 0.6664, 0.0558], ["Si", 0.8331, 0.9993, 0.0557], ["Si", 0.6676, 0.1668, 0.0555], ["Si", 0.8331, 0.5003, 0.0548], ["Si", 1.0, 0.8335, 0.0562], ["Si", 0.9997, 0.3339, 0.0554], ["C", 0.1667, 0.5, 0.0698], ["C", 0.3333, 0.8333, 0.0698], ["C", 0.1667, 1.0, 0.0698], ["C", 0.3333, 0.3333, 0.0698], ["C", 0.5, 0.6667, 0.0698], ["C", 0.5, 0.1667, 0.0698], ["C", 0.6667, 0.5, 0.0698], ["C", 0.8333, 0.8333, 0.0698], ["C", 0.6667, 1.0, 0.0698], ["C", 0.8333, 0.3333, 0.0698], ["C", 0.0, 0.6667, 0.0698], ["C", 0.0, 0.1667, 0.0698], ["Si", 0.1667, 0.5, 0.1118], ["Si", 0.3333, 0.8333, 0.1118], ["Si", 0.1667, 1.0, 0.1118], ["Si", 0.3333, 0.3333, 0.1118], ["Si", 0.5, 0.6667, 0.1118], ["Si", 0.5, 0.1667, 0.1118], ["Si", 0.6667, 0.5, 0.1118], ["Si", 0.8333, 0.8333, 0.1118], ["Si", 0.6667, 1.0, 0.1118], ["Si", 0.8333, 0.3333, 0.1118], ["Si", 0.0, 0.6667, 0.1118], ["Si", 0.0, 0.1667, 0.1118], ["C", 0.1667, 0.6667, 0.1258], ["C", 0.3333, 0.0, 0.1258], ["C", 0.1667, 0.1667, 0.1258], ["C", 0.3333, 0.5, 0.1258], ["C", 0.5, 0.8333, 0.1258], ["C", 0.5, 0.3333, 0.1258], ["C", 0.6667, 0.6667, 0.1258], ["C", 0.8333, 0.0, 0.1258], ["C", 0.6667, 0.1667, 0.1258], ["C", 0.8333, 0.5, 0.1258], ["C", 0.0, 0.8333, 0.1258], ["C", 0.0, 0.3333, 0.1258], ["Si", 0.1667, 0.6667, 0.1677], ["Si", 0.3333, 0.0, 0.1677], ["Si", 0.1667, 0.1667, 0.1677], ["Si", 0.3333, 0.5, 0.1677], ["Si", 0.5, 0.8333, 0.1677], ["Si", 0.5, 0.3333, 0.1677], ["Si", 0.6667, 0.6667, 0.1677], ["Si", 0.8333, 0.0, 0.1677], ["Si", 0.6667, 0.1667, 0.1677], ["Si", 0.8333, 0.5, 0.1677], ["Si", 0.0, 0.8333, 0.1677], ["Si", 0.0, 0.3333, 0.1677], ["C", 1.0, 0.5, 0.1815], ["C", 0.1667, 0.8333, 0.1815], ["C", 0.0, 0.0, 0.1815], ["C", 0.1667, 0.3333, 0.1815], ["C", 0.3333, 0.6667, 0.1815], ["C", 0.3333, 0.1667, 0.1815], ["C", 0.5, 0.5, 0.1815], ["C", 0.6667, 0.8333, 0.1815], ["C", 0.5, 1.0, 0.1815], ["C", 0.6667, 0.3333, 0.1815], ["C", 0.8333, 0.6667, 0.1815], ["C", 0.8333, 0.1667, 0.1815], ["Si", 1.0, 0.5, 0.2236], ["Si", 0.1667, 0.8333, 0.2236], ["Si", 0.0, 0.0, 0.2236], ["Si", 0.1667, 0.3333, 0.2236], ["Si", 0.3333, 0.6667, 0.2236], ["Si", 0.3333, 0.1667, 0.2236], ["Si", 0.5, 0.5, 0.2236], ["Si", 0.6667, 0.8333, 0.2236], ["Si", 0.5, 1.0, 0.2236], ["Si", 0.6667, 0.3333, 0.2236], ["Si", 0.8333, 0.6667, 0.2236], ["Si", 0.8333, 0.1667, 0.2236], ["C", 0.1667, 0.6667, 0.2376], ["C", 0.3333, 0.0, 0.2376], ["C", 0.1667, 0.1667, 0.2376], ["C", 0.3333, 0.5, 0.2376], ["C", 0.5, 0.8333, 0.2376], ["C", 0.5, 0.3333, 0.2376], ["C", 0.6667, 0.6667, 0.2376], ["C", 0.8333, 0.0, 0.2376], ["C", 0.6667, 0.1667, 0.2376], ["C", 0.8333, 0.5, 0.2376], ["C", 0.0, 0.8333, 0.2376], ["C", 0.0, 0.3333, 0.2376], ["H", 0.1667, 0.6667, 0.2613], ["H", 0.3333, 0.0, 0.2613], ["H", 0.1667, 0.1667, 0.2613], ["H", 0.3333, 0.5, 0.2613], ["H", 0.5, 0.8333, 0.2613], ["H", 0.5, 0.3333, 0.2613], ["H", 0.6667, 0.6667, 0.2613], ["H", 0.8333, 0.0, 0.2613], ["H", 0.6667, 0.1667, 0.2613], ["H", 0.8333, 0.5, 0.2613], ["H", 0.0, 0.8333, 0.2613], ["H", 0.0, 0.3333, 0.2613], ["O", 0.8095, 0.0863, 0.8715], ["Nb", 0.654, 0.2061, 0.7116], ["Nb", 0.6896, 0.0688, 0.8408], ["O", 0.9055, 0.7103, 0.8693], ["Nb", 0.0052, 0.8636, 0.6748], ["O", 0.5214, 0.0067, 0.6446], ["O", 0.844, 0.0654, 0.8117], ["O", 0.5759, 0.9883, 0.7968], ["O", 0.2405, 0.9781, 0.8569], ["O", 0.9502, 0.6555, 0.6961], ["O", 0.1422, 0.3293, 0.6433], ["Al", 0.9996, 0.0528, 0.8199], ["O", 0.6555, 0.3067, 0.9629], ["O", 0.5, 0.2463, 0.8102], ["Nb", 0.17, 0.5007, 0.7699], ["Al", 0.4805, 0.8398, 0.9473], ["Al", 0.3216, 0.1218, 0.8274], ["O", 0.6762, 0.3473, 0.6424], ["O", 0.1138, 0.4649, 0.8104], ["Nb", 0.6838, 0.3539, 0.8246], ["O", 0.4615, 0.9767, 0.7409], ["O", 0.6352, 0.8186, 0.9637], ["O", 0.0842, 0.0504, 0.7587], ["O", 0.7304, 0.5327, 0.8049], ["O", 0.313, 0.709, 0.7806], ["Al", 0.2917, 0.6691, 0.6817], ["O", 0.9742, 0.4754, 0.6449], ["O", 0.3257, 0.6885, 0.964], ["O", 0.1131, 0.5226, 0.8979], ["O", 0.6809, 0.7153, 0.8443], ["O", 0.0483, 0.2048, 0.9101], ["Nb", 0.06, 0.8354, 0.8464], ["O", 0.24, 0.7734, 0.7029], ["Al", 0.7484, 0.1191, 0.7784], ["O", 0.3369, 0.8097, 0.9167], ["O", 0.3736, 0.2529, 0.8585], ["O", 0.509, 0.5088, 0.9639], ["O", 0.0442, 0.7481, 0.9169], ["O", 0.1284, 0.828, 0.6465], ["O", 0.765, 0.2454, 0.8082], ["Al", 0.7024, 0.8047, 0.9277], ["O", 0.6491, 0.4401, 0.8628], ["Nb", 0.4455, 0.528, 0.718], ["Al", 0.9363, 0.046, 0.8885], ["Al", 0.4939, 0.4777, 0.9267], ["O", 0.0055, 0.182, 0.6974], ["O", 0.6773, 0.06, 0.6963], ["O", 0.5001, 0.0007, 0.9635], ["Nb", 0.0187, 0.3307, 0.6721], ["O", 0.1761, 0.3828, 0.8599], ["O", 0.8403, 0.7116, 0.963], ["O", 0.5054, 0.4735, 0.6466], ["Nb", 0.1467, 0.6697, 0.9329], ["O", 0.321, 0.674, 0.6447], ["O", 0.6341, 0.5887, 0.7279], ["Al", 0.9945, 0.8437, 0.9442], ["O", 0.6729, 0.8554, 0.6453], ["O", 0.7991, 0.0265, 0.7519], ["O", 0.3736, 0.3568, 0.6983], ["O", 0.513, 0.3311, 0.9165], ["Al", 0.7905, 0.7468, 0.7391], ["O", 0.1608, 0.3235, 0.9638], ["Al", 0.6721, 0.0063, 0.6593], ["Nb", 0.3897, 0.907, 0.7775], ["O", 0.646, 0.3901, 0.6939], ["O", 0.456, 0.1371, 0.7007], ["O", 0.0673, 0.5614, 0.7485], ["O", 0.4958, 0.1018, 0.9054], ["O", 0.1602, 0.9689, 0.6991], ["O", 0.4256, 0.4913, 0.8163], ["O", 0.8385, 0.6565, 0.6458], ["Nb", 0.8165, 0.49, 0.6703], ["O", 0.835, 0.1657, 0.6445], ["O", 0.1296, 0.6993, 0.8405], ["O", 0.8912, 0.4232, 0.8501], ["O", 0.7121, 0.222, 0.7506], ["O", 0.6954, 0.7472, 0.7753], ["O", 0.8537, 0.3478, 0.693], ["Al", 0.177, 0.3915, 0.9001], ["O", 0.2055, 0.8689, 0.7497], ["O", 0.1453, 0.8258, 0.9643], ["O", 0.0299, 0.5288, 0.962], ["O", 0.6186, 0.1959, 0.8558], ["Al", 0.7174, 0.6228, 0.8741], ["O", 0.873, 0.8647, 0.708], ["Nb", 0.6218, 0.6275, 0.8079], ["O", 0.3507, 0.4763, 0.9099], ["Al", 0.4853, 0.937, 0.8945], ["O", 0.0217, 0.0109, 0.9639], ["O", 0.8858, 0.9087, 0.9162], ["O", 0.1564, 0.4892, 0.6921], ["Al", 0.0843, 0.8965, 0.7719], ["O", 0.8567, 0.155, 0.963], ["Al", 0.2972, 0.3471, 0.8392], ["Nb", 0.9817, 0.118, 0.7372], ["O", 0.5215, 0.9181, 0.8568], ["O", 0.6475, 0.6378, 0.9088], ["Al", 0.0158, 0.1695, 0.9492], ["O", 0.99, 0.9825, 0.6456], ["O", 0.9963, 0.9967, 0.8572], ["O", 0.3485, 0.1576, 0.9631], ["O", 0.041, 0.2901, 0.758], ["Al", 0.5179, 0.2596, 0.8819], ["Al", 0.0716, 0.7062, 0.7278], ["Al", 0.4649, 0.3158, 0.6693], ["O", 0.0027, 0.8856, 0.8084], ["Al", 0.5017, 0.1883, 0.9419], ["O", 0.4448, 0.6793, 0.6994], ["Al", 0.3174, 0.9613, 0.7132], ["Nb", 0.0799, 0.5088, 0.8506], ["O", 0.2805, 0.9789, 0.7998], ["O", 0.3479, 0.1768, 0.6456], ["O", 0.1901, 0.1845, 0.8174], ["O", 0.3296, 0.4933, 0.7529], ["O", 0.9442, 0.7417, 0.7526], ["O", 0.5957, 0.8817, 0.9145]]}, "definitions": "The barrier for holes is the channel's valence edge less the insulator's, and that for electrons is the insulator's conduction edge less the channel's. By our own rule, the glass's valence edge passes over one filled level for every 20 anions, which in oxides usually puts it 0.2 to 0.7 eV under the highest, and with nitrogen can put it further. Its conduction edge passes over up to as many empty levels that are spread over fewer than ten atoms.", "run_times": ["r²SCAN and HSE06 on the channel's crystal (8 atoms): 8 s on 16 vCPUs (Intel Xeon).", "melt, quench and vibrations of the glass with PET-MAD, 6 runs (110 atoms): 2,192 to 2,591 s each on 4 vCPUs (AMD EPYC).", "r²SCAN relaxation of the glass in the DFT code, 6 runs (110 atoms): 240 to 604 s each on 16 vCPUs (AMD EPYC, Intel Xeon).", "levels of the glass in the DFT code, once with HSE06 and twice with dielectric-dependent PBE0, 6 runs (110 atoms): 267 to 481 s each on 16 vCPUs (AMD EPYC, Intel Xeon).", "melt and quench of the insulator on the channel with PET-MAD, 10 runs (284 atoms): 1,084 to 2,249 s each on 16 vCPUs (AMD EPYC).", "r²SCAN relaxation of the stack in the DFT code, 10 runs (380 atoms): 243 to 581 s each on 16 vCPUs (Intel Xeon)."]}